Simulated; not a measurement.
{"formula": "Ca2CoSi", "space_group": "Fmm2", "property": "one free layer's structure and bands, and the energy to peel it off the crystal", "method": {"name": "r²SCAN+rVV10", "program": "dft", "known_error": "Layers with moments or a Hubbard U are all but untested against measurement, and in our tests of r²SCAN+rVV10 on others its exfoliation energies lay within the wide scatter of measurements for three crystals and 35% under the one measurement for a fourth, and of gapless layers only graphene has been compared, whose work function it put 0.3 eV too low."}, "notes": ["Energies are for each Å² that the layer has in the crystal.", "The layer's values leave out spin–orbit coupling.", "The free layer keeps the order of spins that it has within the crystal, and no other was tried.", "r²SCAN can give a metal moments that the real one lacks, so the layer's may be false, and so may the bands that it has with them.", "The crystal's spins or orbitals distort it. The bulk structure given here averages that out, but the layer keeps it, and its strain and contacts are counted from the distorted crystal.", "The layer was relaxed with about 14 Å of vacuum between its images, keeping its symmetry, and wasn't tested for distortions or unstable vibrations. Its cell is converged to about 0.3% by its stress, with any steps made between relaxations in fixed cells.", "The space group and the ground state are the bulk crystal's, as are the sizes of the errors in the later notes, though their warnings about the method hold for the layer too.", "The remaining notes are on the crystal's structure and ground state.", "r²SCAN puts the magnetic metals Cr, Fe and Co too low in energy beside many of their compounds, so one that has been made can seem unstable, most of all where that element is among its competing phases."], "caution": "Some of these results are doubtful; see the notes after them.", "values": {"exfoliation_energy_meV_per_Å2": 53.5, "exfoliation_energy_meV_per_atom": 181, "exfoliation_energy_from_a_better_stacking_meV_per_Å2": 54.3, "layer_band_gap_eV": 0.0, "layer_states_at_fermi_level_per_eV_per_atom": 0.88, "layer_work_function_eV": 3.05, "layer_magnetic_order": "antiferromagnetic", "layer_thickness_between_outermost_nuclei_Å": 3.69, "layer_strain_when_freed_percent": {"least": 0.8, "greatest": 2.6}, "layer_spacing_in_the_crystal_Å": 7.61, "shortest_contact_between_layers_Å": 4.17}, "structure": {"free_layer": {"layer_group_in_its_standard_setting": "p-6m2", "cell": {"a": 4.016, "b": 6.972, "gamma": 90.0}, "columns": ["element", "x", "y", "height_Å", "moment_within_its_sphere_μB"], "atoms": [["Ca", 0.0, 0.9986, -1.843, -0.01], ["Ca", 0.5, 0.4986, -1.843, 0.01], ["Ca", 0.0, 0.9986, 1.843, -0.01], ["Ca", 0.5, 0.4986, 1.843, 0.01], ["Co", 0.0, 0.3333, 0.0, -0.78], ["Co", 0.5, 0.8333, 0.0, 0.78], ["Si", 0.0, 0.6658, 0.0, -0.01], ["Si", 0.5, 0.1658, 0.0, 0.01]], "relaxed_in": "r²SCAN+rVV10"}, "bulk_crystal": {"cell": {"a": 3.983, "b": 15.227, "c": 6.796}, "sites": [["Ca", "8c", 0, 0.1292, 0], ["Co", "4a", 0, 0, 0.3336], ["Si", "4a", 0, 0, 0.6676]], "relaxed_in": "r²SCAN+rVV10", "starting_structure": "a calculated one from the Alexandria database"}}, "ground_state": {"method": "r²SCAN+rVV10", "program": "dft", "energy_above_hull_meV_per_atom": 161, "magnetic_order": "antiferromagnetic"}, "notes_on_the_results": {"notes": ["Those differ slightly, which adds to the error of any difference between the runs, and can by itself fail a check.", "By an estimate from runs of rigid layers, the crystal would gain 0.8 meV/Å² by sliding its layers to another stacking.", "The cell given is the layer's magnetic one, with 2 times the area of its chemical cell.", "The shortest contact between the crystal's layers is Ca–Ca, which may be partly a chemical bond, unlike those in the van der Waals crystals of our tests.", "The remaining notes are on the crystal's structure and ground state.", "Only some starts reach its moments, and DFT often gives such a metal moments that the real one lacks, so this one's may not be real.", "In its magnetic order, a distortion shifts atoms by up to 0.02 Å, which is averaged out in the structure that is given."]}, "run_times": {"this_property": ["r²SCAN+rVV10 single point, 27 runs (16 atoms, 560 k-points, spin-polarised): 2.0 to 9.8 min each on 16 vCPUs, summing to 1.8 h.", "r²SCAN+rVV10 single point, 2 runs (8 atoms, 112 k-points, spin-polarised, cell with vacuum): 85 to 93 s each on 16 vCPUs (Intel Xeon).", "r²SCAN+rVV10 relaxation in a fixed cell, 6 runs (8 atoms, 112 k-points, spin-polarised, cell with vacuum): from 2.4 min (3 steps) to 8.7 min (7 steps) on 16 vCPUs, summing to 27 min.", "r²SCAN+rVV10 single point with band energies (8 atoms, 112 k-points, bands at 120 k-points, spin-polarised, cell with vacuum): 2.0 min on 16 vCPUs (Intel Xeon).", "Together these used 38 vCPU-hours."]}}